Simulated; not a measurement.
{"formula": "C5H8BrCuF2NO2", "space_group": "P2_1/m", "property": "refractive index and optical absorption", "method": {"name": "r²SCAN+rVV10 by independent particles, moved to HSE06's gap, without excitons, local fields, phonons or spin–orbit coupling", "program": "dft", "known_error": "We have no test on magnets, and in our tests on 54 other crystals with direct gaps over 1.2 eV, it missed the refractive index measured below the gap by 3% on average."}, "notes": ["In a magnet one shift for all transitions is crude, and those within an ion's own shell, which colour many such crystals, are missing. Local fields, which are strong in a molecule or a molecular ion, would lower the index most along its bonds, and can halve the birefringence, though they hardly changed a carbonate's.", "The onsets share the error of HSE06's gap. In our tests on nine magnetic oxides of copper, HSE06's gap was always wider than the measured one, by 1.4 eV on average.", "Coordinates of k are in the reciprocal axes of the conventional cell.", "The remaining notes are on the crystal's structure and ground state.", "r²SCAN binds monovalent Cu in oxides too weakly against divalent Cu and the metal, by about 0.1 eV for each Cu atom in our test against measurement. So it makes Cu₂O unstable against CuO and Cu, though the real one is stable. r²SCAN binds monovalent Cu in halides too weakly against divalent Cu and the metal, by 0.3 to 0.5 eV for each Cu atom in our tests against measurement. So it makes the real CuCl, CuBr and CuI unstable, and halides with less Cu too stable.", "Without a U, the gap in r²SCAN+rVV10 of a compound with moments on an open d shell can be several times too narrow.", "r²SCAN+rVV10 can choose the wrong magnetic order, or give one to a crystal that really has none."], "caution": "Some of these results are doubtful; see the notes after them.", "values": {"refractive_index_at_long_wavelengths": 1.66, "electronic_permittivity": 2.76, "refractive_index_at_589_nm": 1.69, "refractive_index_at_589_nm_by_polarisation": {"along b": 1.51, "at 16° from c": 1.72, "at 31° from a": 1.82}, "birefringence_at_long_wavelengths": 0.284, "birefringence_at_589_nm": 0.307, "abbe_number": 35, "onset_of_direct_absorption_at_1_per_μm_eV": 4.01, "onset_above_band_gap_eV": 0.0, "onset_of_direct_absorption_at_10_per_μm_eV": 4.03, "direct_absorption_at_589_nm_per_μm": 0, "efficiency_of_an_ideal_solar_cell_0.5_μm_thick_by_direct_absorption_percent": 0.0}, "structure": {"cell": {"a": 7.688, "b": 6.59, "c": 8.457, "beta": 105.67}, "sites": [["N", "2e", 0.136, 0.25, 0.1556], ["H", "2e", 0.308, 0.25, 0.8305], ["H", "2e", 0.3979, 0.25, 0.1391], ["H", "2e", 0.8659, 0.25, 0.1515], ["H", "2e", 0.984, 0.25, 0.6809], ["H", "4f", 0.1749, 0.569, 0.5784], ["H", "4f", 0.3791, 0.5688, 0.5775], ["Cu", "2e", 0.2196, 0.25, 0.4017], ["C", "2e", 0.0259, 0.25, 0.8141], ["C", "2e", 0.2076, 0.25, 0.8983], ["C", "2e", 0.258, 0.25, 0.0681], ["C", "2e", 0.9015, 0.25, 0.9062], ["C", "2e", 0.9594, 0.25, 0.0762], ["O", "4f", 0.2765, 0.0204, 0.5772], ["Br", "2e", 0.6523, 0.25, 0.7992], ["F", "2e", 0.4649, 0.25, 0.403], ["F", "2e", 0.9783, 0.25, 0.4185]], "relaxed_in": "r²SCAN+rVV10", "starting_structure": "a measured one from the Crystallography Open Database"}, "ground_state": {"method": "r²SCAN+rVV10", "program": "dft", "energy_above_hull_meV_per_atom": 209, "magnetic_order": "antiferromagnetic"}, "notes_on_the_results": {"notes": ["Every transition is moved up by 1.99 eV, which makes the least direct gap 4.01 eV, as in HSE06. That is also its band gap, to within 0.02 eV.", "The transition across r²SCAN+rVV10's least direct gap, at the zone-boundary point k = (0.5, 0, 0), is weak: its Kane energy 2|p|²/m is 0.05 eV, as a mean over polarisations. That is summed over the 2 transitions within about 0.03 eV of the lowest. The first transition at that point whose mean Kane energy is 1 eV or more lies 2.54 eV higher. But absorption is strong just above that gap, so the transition across the least direct gap doesn't describe the edge.", "Some polarisation reaches 1 per μm at 4.01 eV, but from 4.13 to 4.38 eV none does, and only at 4.41 eV do they all. The first polarisation lies nearly perpendicular to the ab plane and the last nearly perpendicular to the ab plane, 7° apart. In between, the strongest absorption falls back to 0.00 per μm, at 4.17 eV.", "Up to 11 eV, the mean ε₂, smoothed by 0.1 eV, has peaks of 0.96 at 5.6 eV, 3.7 at 6.6 eV, 2.5 at 7.4 eV and 1.4 at 8.7 eV.", "A weaker band lies below the main absorption, and the onset at 1 per μm may be either's."]}, "run_times": {"this_property": ["HSE06 single point with band energies (40 atoms, 24 k-points, bands at 4 k-points, spin-polarised): 67 s on 16 vCPUs (AMD EPYC).", "r²SCAN+rVV10 single point with independent-particle optics (40 atoms, 100 k-points, 50-point k-mesh for the optics, 184 bands, k·p interpolation between the k-points, spin-polarised): 2.0 min on 16 vCPUs (AMD EPYC).", "r²SCAN+rVV10 single point with independent-particle optics (40 atoms, 100 k-points, 1 k-point for the optics, 53 empty bands, spin-polarised): 2.0 min on 16 vCPUs (AMD EPYC).", "Together these used 82 vCPU-minutes."]}}